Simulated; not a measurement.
{"formula": "KC3O4N3", "space_group": "C2/m", "property": "orbital make-up of the electronic states", "method": {"name": "r²SCAN, with Löwdin's projections of the states", "program": "our DFT code", "known_error": "In our tests on 61 crystals, our DFT code and VASP agreed within 0.05 eV on a centre and 1 point on a share nine times in ten, but another choice of orbitals often changes a share by 10 to 60% of itself, and typically moves a centre by 0.1 eV, or by 0.3 for an early metal's d and 0.7 for a metal's p."}, "notes": ["Our DFT code projects the states on free atoms' orbitals, made orthogonal by Löwdin's method, and our own script averages over energy, so counts and shares are approximate.", "A shell's centre is the mean energy of the middle 80% of its filled states, over all its element's atoms, and its marks are the means around their 10% and 90% points. Its count includes its share of the bonds, so a formally empty shell has one too.", "Energies are from the valence-band top, and states are counted down to −12 eV, or −17 for K 3p. A shell may have gaps between its marks, so its centre is a mean and needn't be a level. Weight in a distant band can pull a mark far out, and the centre too.", "The shares of the highest filled and the lowest empty state are means over any states that are degenerate with them. Those within 0.3 eV can differ, since a flatter band nearby can outweigh that state.", "The rest of the states lies in shells that aren't named, such as most elements' outer s, or in no orbital, as between the atoms. Most metals' empty p shells aren't projected on, so their neighbours' counts and shares take in part of that weight.", "The remaining notes are on the crystal's structure and ground state.", "The gap in r²SCAN is typically 20 to 30% too narrow, by our tests."], "caution": "Some of these results are doubtful; see the notes after them.", "structure": {"cell": {"a": 11.751, "b": 9.658, "c": 5.267, "beta": 112.05}, "sites": [["K", "4i", 0.1654, 0, 0.3703], ["C", "4g", 0, 0.4262, 0], ["C", "8j", 0.081, 0.3893, 0.8661], ["O", "8j", 0.0534, 0.1553, 0.8117], ["O", "8j", 0.1917, 0.2518, 0.6901], ["N", "4i", 0.3708, 0, 0.2082], ["N", "8j", 0.1105, 0.2586, 0.7871]], "relaxed_in": "r²SCAN", "starting_structure": "a measured one from the Crystallography Open Database"}, "values": {"filled_shells": {"K 3p": {"electrons_per_atom": 6.0, "centre_eV": -12.28, "lower_mark_eV": -12.4, "upper_mark_eV": -12.2}, "C 2p": {"electrons_per_atom": 2.4, "centre_eV": -5.62, "lower_mark_eV": -10.7, "upper_mark_eV": -1.0}, "O 2p": {"electrons_per_atom": 4.4, "centre_eV": -4.05, "lower_mark_eV": -8.9, "upper_mark_eV": -1.7}, "N 2p": {"electrons_per_atom": 2.4, "centre_eV": -6.64, "lower_mark_eV": -9.4, "upper_mark_eV": -1.8}}, "shares_within_0.3_eV_of_the_valence_band_top_percent": {"C 2p": 60, "O 2p": 34, "N 2p": 5, "the rest": 1}, "shares_within_0.3_eV_of_the_conduction_band_bottom_percent": {"O 2p": 49, "N 2p": 43, "C 2p": 5, "the rest": 3}, "shares_of_the_highest_filled_state_percent": {"C 2p": 62, "O 2p": 32, "N 2p": 5, "the rest": 1}, "shares_of_the_lowest_empty_state_percent": {"O 2p": 48, "N 2p": 45, "C 2p": 3, "the rest": 4}}, "ground_state": {"method": "r²SCAN", "program": "our DFT code", "energy_above_hull_meV_per_atom": 700, "magnetic_order": "none"}, "notes_on_the_results": {"notes": ["What a shell has below the lowest energy that is counted, as in the 2s bands of N, O and F, is left out, so its count can be short. That limit may run through a band here, so the marks and centres of C 2p may depend on it.", "The highest energy at which K 3p holds most of the states is −12.17 eV, and the next band begins 0.40 eV above that."]}, "run_times": {"this_property": ["Our DFT code, r²SCAN single point with density of states (22 atoms, 80 k-points, 768-point k-mesh for the density of states): 38 s on 16 vCPUs (AMD EPYC)."]}}